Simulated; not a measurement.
{"formula": "Ba2Pd6P3", "space_group": "P-62m", "property": "Bader charges", "method": {"name": "r²SCAN, with Bader's analysis of the density", "program": "our DFT code", "known_error": "In our tests on over 100 crystals, our DFT code's and VASP's mean charges of an element differed by 0.01 e in the median, and by about 0.3 e at most, in perchlorates, where our DFT code's match a calculation with all the electrons."}, "notes": ["A Bader charge is not an oxidation state: in a salt it's usually smaller, and in an alloy it also counts how the atoms share the space.", "Our own script averages the atoms' charges, and gives any maximum of the density on a bond between two like atoms of a non-metal or metalloid to those atoms.", "Electrons between the atoms, as in an electride, count as an atom's unless the density has a maximum there."], "values": {"mean_charges_e": {"Ba": 1.3, "Pd": -0.2, "P": -0.47}, "mean_basin_volumes_Å3": {"Ba": 23.7, "Pd": 18.9, "P": 18.9}}, "structure": {"cell": {"a": 7.581, "c": 4.37}, "sites": [["Ba", "2c", "1/3", "2/3", 0], ["Pd", "3f", 0.2057, 0, 0], ["Pd", "3g", 0.719, 0, 0.5], ["P", "3g", 0.3425, 0, 0.5]], "relaxed_in": "r²SCAN", "starting_structure": "a calculated one from the Alexandria database"}, "ground_state": {"method": "r²SCAN", "program": "our DFT code", "energy_above_hull_meV_per_atom": 80, "magnetic_order": "none"}, "run_times": {"this_property": ["Our DFT code, r²SCAN single point with Bader charges (11 atoms, 539 k-points): 35 s on 4 vCPUs (AMD EPYC)."]}}